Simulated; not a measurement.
{"formula": "BaSrRuO4", "space_group": "I4mm", "property": "magnetic ground state among collinear orders", "method": {"name": "r²SCAN", "program": "dft", "known_error": "On oxides and halides that come out as metals without a U in our tests, it told rightly whether a magnet has a net moment or is an antiferromagnet in 25 of 44, and gave moments to 32 of 38 that have no magnetic order. Its competing phases and elements may have used any of our builds. Put on one zero, their energies agreed within 0.13 meV per atom in nine of ten, but about one magnetic run in fifty ended in another state."}, "notes": ["The moments are spins alone, and a site's is that within a sphere whose radius is about 0.4 of its atom's shortest bond. That holds only a third to three quarters of a 4d or 5d ion's spin.", "A label such as O1 counts that element's sites, in the structure's order.", "Without a U, r²SCAN can turn an insulating oxide or halide with moments into a metal.", "r²SCAN can give a metal moments that are too large, or that the real one lacks, and can choose the wrong order."], "caution": "Some of these results are doubtful; see the notes after them.", "structure": {"cell": {"a": 3.945, "c": 13.063}, "sites": [["Ba", "2a", 0, 0, 0], ["Sr", "2a", 0, 0, 0.291], ["Ru", "2a", 0, 0, 0.649], ["O", "2a", 0, 0, 0.4887], ["O", "2a", 0, 0, 0.8041], ["O", "4b", 0, 0.5, 0.1534]], "relaxed_in": "r²SCAN", "starting_structure": "a calculated one, made by putting other elements into a structure from the Materials Project or the Crystallography Open Database and relaxing it with the learned potential PET-OMat"}, "values": {"magnetic_order": "ferromagnetic", "kind_of_order_is_decided_in_this_method": false, "net_moment_μB_per_formula_unit": 2.01, "magnetisation_T": 0.23, "site_moments_μB": {"Ru": 1.1, "O1": 0.06, "O2": 0.03, "O3": 0.2}, "spin_polarisation_at_fermi_level_percent": -95, "list_of_orders": [{"order": "parallel spins", "energy_meV_per_magnetic_atom": 0}, {"order": "spins opposed in none of the Ru–Ru pairs at 3.94 Å and all at 7.10 Å", "energy_meV_per_magnetic_atom": 1.8}, {"order": "spins opposed in 1/4 of the Ru–Ru pairs at 3.94 Å and 1/4 at 7.10 Å", "energy_meV_per_magnetic_atom": 14.2}, {"order": "spins opposed in half of the Ru–Ru pairs at 3.94 Å and half at 7.10 Å", "energy_meV_per_magnetic_atom": 48}, {"order": "spins opposed in all of the Ru–Ru pairs at 3.94 Å and half at 7.10 Å (0.8 μB on Ru)", "energy_meV_per_magnetic_atom": 147}]}, "ground_state": {"method": "r²SCAN", "program": "dft", "energy_above_hull_meV_per_atom": 19}, "notes_on_the_results": {"notes": ["By their coarse meshes of k-points, the list's energies can be several meV off.", "The polarisation is averaged over about 0.1 eV, and is negative since it favours the minority spin.", "The magnetic order is undecided, since the lowest states are too close to rank with confidence. One of them has opposed spins and no net moment, and the values are for another. The pairs that O bridges at over 140° are Ru–O–Ru at 3.94 Å (177°).", "This is the lowest state found from six collinear starts. The list's distances and energies, per Ru, are from rougher runs with fewer k-points, on the structure relaxed from parallel spins. With the full k-points, and relaxed only where that promised a gain, the best other state lies 1.9 meV per Ru higher. The list leaves out the state without moments, which lies at +219.", "The Ru ions lie on a symmetry axis and, by a rough count from the net moment, may have their d level partly filled, and no run started from a Jahn–Teller distortion that alternates from ion to ion. So r²SCAN could have missed a gap that needs such a distortion, or an order of the orbitals or charges.", "It isn't a half-metal: the majority spin has a gap of 0.22 eV, but the Fermi level lies 0.05 eV above it.", "The ground state leaves out spin–orbit coupling, which is strong on Ru, and can change or remove the moments, and with them the order and any gap."]}}